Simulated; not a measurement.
{"material": "amorphous SiO₂/largely crystalline HfO₂ with an oxide layer of 50% Mg and 50% Sc", "family": "dipole layers between amorphous silica and largely crystalline hafnia", "design": {"dopant": "Sc", "codopant": "Mg", "share": 50}, "added_cations_1e14_per_cm2": {"Mg": 3.63, "Sc": 3.63}, "method": "Learned potentials made this structure. NEP89 quenched the two films, and PET-MAD relaxed them, and then, with every mass set to 25 u, melted the middle of the stack at 5000 K, held it at 3200 K for 4.5 ps, cooled it to 1400 K in 9 ps and then to 100 K, and relaxed it. r²SCAN at 500 eV (PAW, Γ point, dipole correction) then relaxed it for up to 12 steps, towards 0.12 eV/Å. Atoms tagged 0 stayed where the potentials put them, and those tagged 2 moved as one body. The undoped stacks' and crystalline oxides' values were calculated beforehand in the DFT code, with the same PAW files. A threshold shift is the vacuum step of a blank, which is the same stack with a layer of HfO₂, less this stack's.", "check_against_measurements": "This method missed its check: for six elements, differences between mean shifts were 0.32 V off, where 0.25 was allowed and predicting no change gives 0.44. That supports a large change's direction, and not its size. The other quantities are unchecked. Measured with Sc alone, in other stacks: −0.05 V for a whole film of its oxide, with fixed charge taken out (Adachi et al., ECS Transactions 11(4), 157, 2007).", "limits": "There is no silicon channel, gate metal or fixed charge, and the layer was put at the interface by hand. The potentials have no explicit long-range electrostatics. PET-MAD's energies favour large dipoles more than r²SCAN's do, so it probably exaggerates differences between layers. The slab's free faces can set its gap. The melt's height is fixed by an assumed volume for each oxide, which the added thickness mostly repeats.", "note": "This is one small glass. Its step scatters from glass to glass by 0.6 to 1.2 V, depending on the layer, so only the mean of many is a prediction. A state's shares are as the DFT code divides it among the atoms, and another division would give other shares.", "zero_of_the_shifts": "The blank only adds HfO₂ to HfO₂, which should shift nothing, yet its vacuum step lies 0.26 ± 0.05 V from that of the stack with no layer, for an unknown cause. So the zero of these shifts is unsure by about that much, and those from the blank were mostly more negative than the measured ones.", "threshold_shift_of_all_cells_V": {"mean": -0.277, "standard_error": 0.072, "cells": 128, "mean_from_the_stack_with_no_layer": -0.012}, "r2SCAN": {"vacuum_step_hafnia_less_silica_eV": -0.99, "slab_gap_eV": 4.38, "highest_filled_state_shares": {"Si": 0.0, "O": 0.93, "Hf": 0.05, "Mg": 0.02, "Sc": 0.0}, "lowest_empty_state_shares": {"Si": 0.0, "O": 0.39, "Hf": 0.6, "Mg": 0.0, "Sc": 0.01}, "threshold_shift_V": -0.402, "largest_force_left_eV_per_angstrom": 0.085, "dopants": {"Mg": {"effective_coordination_number": 4.22, "oxygen_bond_angstrom": 2.008, "share_of_its_oxygens_on_Si": 0.43, "share_of_its_oxygens_on_Hf": 0.5}, "Sc": {"effective_coordination_number": 3.95, "oxygen_bond_angstrom": 2.015, "share_of_its_oxygens_on_Si": 0.36, "share_of_its_oxygens_on_Hf": 0.57}}, "Si_O_Si_bridges": 47, "oxygens_on_one_Si": 4, "O_O_bonds": 0}, "structure_from_the_learned_potentials": {"cell_angstrom": [10.5, 10.5, 28.0], "elements": "Si O O O O O O O O O Si Si O Si O O O O O Si O O Si Si Si O O Si O O O O O Si Si Si Si O O O Si O Si O O Si O Si O O O O O O O Si Si O O Si O Si Si O O Si O O O O O Si Hf Hf O Hf Hf O O O Hf O Hf O O O O O O O O O O O Hf Hf O O O O O O O O O O O Hf O O O Hf O Hf Hf O Hf O O Hf O Hf Hf O O Hf O O Hf O O Hf Hf O Hf O O O Hf O Hf O O Hf O O Mg Sc O O Sc O Sc Mg Mg Sc O Mg O O O O", "tags": "010010000000111110100001100110100011110101010110101010110010011000011110111212122212222222211122112221121221121212111212122211122111212111121221111111111111111111", "positions_angstrom": [[1.001, 0.464, 6.217], [0.915, 9.33, 10.036], [0.733, 9.462, 5.591], [10.414, 1.648, 5.876], [3.176, 8.062, 11.078], [9.079, 9.995, 8.554], [3.467, 5.588, 7.43], [7.79, 6.24, 5.229], [2.524, 7.428, 5.604], [0.857, 7.606, 7.542], [3.625, 1.691, 6.681], [9.263, 5.832, 5.812], [10.178, 3.8, 10.554], [4.727, 8.4, 10.695], [7.132, 0.528, 12.233], [8.216, 3.966, 12.276], [5.667, 8.698, 11.993], [1.061, 4.887, 7.779], [1.83, 10.009, 12.484], [0.24, 6.236, 8.172], [2.949, 3.075, 7.168], [9.174, 3.035, 7.909], [0.988, 7.881, 5.94], [8.865, 4.681, 11.01], [2.372, 3.86, 11.137], [4.939, 6.402, 5.281], [7.831, 2.153, 5.851], [10.49, 2.269, 11.037], [0.457, 6.419, 9.748], [4.55, 7.909, 7.361], [4.74, 1.816, 10.211], [6.599, 3.22, 7.909], [0.977, 0.293, 7.823], [2.572, 4.368, 8.042], [7.809, 2.241, 12.072], [0.088, 10.369, 9.083], [0.498, 6.326, 11.343], [7.658, 9.141, 10.46], [10.41, 6.859, 5.219], [8.024, 8.808, 13.27], [3.802, 6.824, 6.396], [8.49, 7.214, 16.709], [9.294, 2.764, 6.285], [8.025, 4.867, 9.632], [5.089, 1.95, 6.013], [7.192, 9.384, 12.025], [2.717, 4.139, 9.614], [7.906, 3.385, 8.886], [7.837, 2.421, 10.25], [3.947, 0.714, 7.914], [4.294, 1.276, 12.921], [9.305, 6.053, 7.436], [0.006, 1.266, 9.835], [6.349, 5.993, 7.391], [1.604, 5.155, 11.872], [4.735, 2.336, 11.75], [7.565, 9.588, 8.885], [6.233, 4.165, 5.454], [0.902, 7.672, 12.079], [6.339, 5.727, 5.784], [6.504, 0.295, 8.659], [4.971, 0.585, 9.155], [1.764, 8.877, 11.367], [2.498, 0.951, 5.769], [7.126, 8.416, 7.866], [6.422, 2.822, 6.322], [9.533, 4.225, 5.56], [9.467, 6.012, 11.737], [5.461, 7.322, 9.688], [1.557, 2.497, 11.513], [4.499, 9.777, 9.914], [5.906, 7.376, 8.096], [1.485, 3.082, 18.689], [8.739, 3.158, 18.577], [4.733, 1.378, 17.668], [8.654, 7.049, 22.352], [5.114, 7.954, 18.62], [1.651, 8.304, 20.768], [3.319, 9.459, 19.056], [1.654, 0.329, 20.962], [3.403, 9.716, 21.251], [5.153, 8.304, 20.77], [6.933, 5.707, 16.914], [10.406, 5.9, 22.775], [3.403, 3.093, 22.722], [8.654, 5.577, 20.966], [10.404, 8.339, 22.724], [5.152, 3.053, 20.766], [6.899, 3.092, 22.722], [6.903, 8.342, 22.727], [3.405, 0.652, 22.776], [1.495, 9.374, 17.221], [8.574, 9.9, 17.266], [6.924, 6.962, 18.672], [3.404, 4.464, 21.251], [10.404, 9.714, 21.254], [9.464, 1.895, 16.437], [3.357, 6.82, 18.803], [10.404, 3.091, 22.72], [6.902, 0.652, 22.781], [1.654, 3.054, 20.766], [5.079, 6.737, 16.913], [1.838, 2.612, 14.392], [3.404, 5.902, 22.778], [3.413, 3.947, 18.931], [8.653, 8.304, 20.77], [5.155, 0.328, 20.962], [10.442, 0.297, 17.5], [1.401, 4.296, 17.065], [5.152, 5.578, 20.963], [2.97, 10.152, 15.245], [6.903, 9.714, 21.256], [10.412, 4.548, 14.875], [1.655, 7.049, 22.35], [5.355, 3.083, 18.593], [7.437, 5.687, 14.964], [6.604, 0.178, 17.419], [8.652, 0.328, 20.967], [1.785, 6.91, 16.777], [5.154, 1.799, 22.35], [10.418, 4.265, 19.207], [8.653, 1.8, 22.351], [5.153, 7.049, 22.352], [6.902, 5.903, 22.776], [1.818, 1.506, 17.357], [3.322, 10.498, 17.214], [6.794, 0.406, 15.45], [10.404, 0.652, 22.776], [1.655, 1.801, 22.349], [8.737, 4.584, 17.139], [10.371, 9.458, 19.134], [1.622, 7.936, 18.671], [6.902, 4.465, 21.251], [10.295, 1.78, 18.875], [10.404, 4.465, 21.25], [7.131, 1.879, 18.353], [6.962, 4.269, 19.125], [10.329, 6.965, 18.476], [8.602, 8.195, 18.55], [1.656, 5.579, 20.959], [10.356, 5.974, 16.566], [3.4, 8.343, 22.721], [8.653, 3.053, 20.767], [3.449, 5.505, 17.03], [9.484, 1.742, 12.162], [6.172, 2.766, 12.262], [8.417, 7.423, 14.589], [1.257, 8.714, 15.271], [5.06, 9.356, 17.141], [10.399, 7.286, 14.996], [2.505, 0.864, 13.729], [6.824, 9.458, 19.109], [1.809, 4.544, 14.051], [6.083, 1.282, 13.864], [8.463, 4.17, 14.264], [8.729, 0.692, 14.92], [3.16, 5.33, 15.092], [0.574, 2.865, 15.839], [5.296, 4.247, 16.999], [7.895, 2.246, 13.928], [3.762, 3.656, 11.918], [0.057, 10.294, 15.302]]}, "structure_after_r2SCAN": {"cell_angstrom": [10.5, 10.5, 28.0], "elements": "Si O O O O O O O O O Si Si O Si O O O O O Si O O Si Si Si O O Si O O O O O Si Si Si Si O O O Si O Si O O Si O Si O O O O O O O Si Si O O Si O Si Si O O Si O O O O O Si Hf Hf O Hf Hf O O O Hf O Hf O O O O O O O O O O O Hf Hf O O O O O O O O O O O Hf O O O Hf O Hf Hf O Hf O O Hf O Hf Hf O O Hf O O Hf O O Hf Hf O Hf O O O Hf O Hf O O Hf O O Mg Sc O O Sc O Sc Mg Mg Sc O Mg O O O O", "tags": "010010000000111110100001100110100011110101010110101010110010011000011110111212122212222222211122112221121221121212111212122211122111212111121221111111111111111111", "positions_angstrom": [[1.001, 0.464, 6.217], [0.857, 9.184, 9.893], [0.733, 9.462, 5.591], [10.414, 1.648, 5.876], [3.132, 8.012, 10.984], [9.079, 9.995, 8.554], [3.467, 5.588, 7.43], [7.79, 6.24, 5.229], [2.524, 7.428, 5.604], [0.857, 7.606, 7.542], [3.625, 1.691, 6.681], [9.263, 5.832, 5.812], [10.119, 3.771, 10.558], [4.69, 8.374, 10.666], [7.023, 0.509, 12.118], [8.148, 3.925, 12.253], [5.62, 8.64, 11.98], [1.061, 4.887, 7.779], [1.762, 10.098, 12.167], [0.24, 6.236, 8.172], [2.949, 3.075, 7.168], [9.174, 3.035, 7.909], [0.988, 7.881, 5.94], [8.817, 4.664, 11.021], [2.323, 3.899, 11.117], [4.939, 6.402, 5.281], [7.831, 2.153, 5.851], [10.451, 2.245, 11.052], [0.415, 6.415, 9.752], [4.55, 7.909, 7.361], [4.691, 1.859, 10.129], [6.599, 3.22, 7.909], [0.977, 0.293, 7.823], [2.572, 4.368, 8.042], [7.735, 2.215, 12.018], [0.084, 10.346, 9.064], [0.432, 6.339, 11.346], [7.638, 9.092, 10.447], [10.41, 6.859, 5.219], [7.936, 8.883, 13.274], [3.802, 6.824, 6.396], [8.187, 6.931, 16.487], [9.294, 2.764, 6.285], [7.997, 4.862, 9.631], [5.089, 1.95, 6.013], [7.106, 9.378, 11.975], [2.703, 4.142, 9.606], [7.906, 3.385, 8.886], [7.814, 2.391, 10.212], [3.947, 0.714, 7.914], [4.177, 1.298, 12.794], [9.305, 6.053, 7.436], [0.072, 1.204, 9.889], [6.349, 5.993, 7.391], [1.535, 5.172, 11.847], [4.656, 2.376, 11.662], [7.565, 9.588, 8.885], [6.233, 4.165, 5.454], [0.873, 7.695, 12.067], [6.339, 5.727, 5.784], [6.504, 0.295, 8.659], [4.967, 0.586, 9.148], [1.725, 8.84, 11.226], [2.498, 0.951, 5.769], [7.126, 8.416, 7.866], [6.422, 2.822, 6.322], [9.533, 4.225, 5.56], [9.406, 6.01, 11.732], [5.447, 7.306, 9.676], [1.504, 2.556, 11.55], [4.51, 9.789, 9.942], [5.906, 7.376, 8.096], [1.132, 2.811, 18.399], [8.398, 2.864, 18.238], [4.392, 1.126, 17.354], [8.294, 6.787, 22.048], [4.772, 7.707, 18.338], [1.291, 8.041, 20.463], [2.973, 9.201, 18.767], [1.294, 0.067, 20.658], [3.043, 9.454, 20.947], [4.793, 8.041, 20.465], [6.57, 5.459, 16.681], [10.047, 5.637, 22.471], [3.043, 2.83, 22.418], [8.294, 5.315, 20.661], [10.044, 8.077, 22.42], [4.792, 2.791, 20.462], [6.54, 2.829, 22.417], [6.543, 8.08, 22.423], [3.045, 0.39, 22.472], [1.161, 9.095, 16.923], [8.23, 9.618, 16.939], [6.582, 6.719, 18.402], [3.044, 4.202, 20.947], [10.044, 9.452, 20.949], [9.11, 1.614, 16.226], [3.022, 6.563, 18.556], [10.044, 2.829, 22.416], [6.543, 0.39, 22.476], [1.294, 2.792, 20.462], [4.733, 6.474, 16.671], [1.606, 2.376, 14.311], [3.044, 5.64, 22.474], [3.069, 3.69, 18.634], [8.293, 8.042, 20.465], [4.796, 0.066, 20.657], [10.11, 0.037, 17.227], [1.072, 4.015, 16.787], [4.792, 5.316, 20.658], [2.671, 9.889, 14.976], [6.543, 9.452, 20.951], [10.133, 4.34, 14.655], [1.295, 6.787, 22.045], [5.017, 2.811, 18.302], [7.052, 5.554, 14.727], [6.262, -0.073, 17.131], [8.293, 0.065, 20.662], [1.463, 6.61, 16.536], [4.794, 1.537, 22.045], [10.044, 4.002, 18.879], [8.293, 1.538, 22.047], [4.793, 6.787, 22.047], [6.542, 5.641, 22.471], [1.487, 1.216, 17.123], [2.986, 10.233, 16.942], [6.472, 0.228, 15.189], [10.044, 0.39, 22.472], [1.295, 1.539, 22.045], [8.368, 4.26, 16.742], [10.016, 9.202, 18.837], [1.288, 7.669, 18.388], [6.542, 4.203, 20.947], [9.951, 1.508, 18.62], [10.045, 4.203, 20.946], [6.772, 1.606, 18.1], [6.626, 4.018, 18.796], [9.997, 6.709, 18.238], [8.265, 7.952, 18.273], [1.296, 5.317, 20.655], [10.04, 5.73, 16.338], [3.04, 8.081, 22.417], [8.293, 2.791, 20.463], [3.118, 5.222, 16.817], [9.412, 1.699, 12.136], [6.098, 2.771, 12.173], [8.108, 7.255, 14.433], [0.941, 8.496, 14.976], [4.729, 9.098, 16.848], [10.083, 7.057, 14.776], [2.404, 0.762, 13.569], [6.481, 9.209, 18.815], [1.538, 4.293, 13.929], [5.907, 1.333, 13.742], [8.176, 4.02, 14.272], [8.419, 0.336, 14.616], [2.923, 5.086, 14.877], [0.181, 2.594, 15.577], [4.968, 3.971, 16.711], [7.742, 2.129, 13.836], [3.719, 3.707, 11.876], [-0.24, 10.074, 15.036]]}, "run_times": ["melt and quench of 2 cells with the learned potential PET-MAD, 64 runs (162 atoms): 2,001 to 4,975 s each on 4 vCPUs (AMD EPYC, Intel Xeon).", "r²SCAN relaxation, 128 runs (162 atoms): 108 to 693 s each on 16 vCPUs (AMD EPYC, Intel Xeon).", "HSE06 single point, 4 runs (162 atoms): 415 to 692 s each on 16 vCPUs (AMD EPYC)."]}